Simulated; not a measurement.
{"formula": "InSBr", "space_group": "P3m1", "property": "one free layer's structure and bands, and the energy to peel it off the crystal", "method": {"name": "r²SCAN+rVV10, with HSE06 for the gap that is marked so", "program": "dft", "known_error": "In our tests its exfoliation energies lay within the wide scatter of measurements for three crystals and 35% under the one measurement for a fourth, the gaps of 11 monolayers were on average a fifth narrower than tunnelling spectra give on a substrate (which itself narrows them), and the ionisation energies of three dichalcogenides were within 0.15 eV of the usual values on a substrate, so that with the narrow gaps their affinities came out 0.4 to 0.6 eV too large, while wide-gap BN's ionisation energy was 1.5 eV too small. Those tests were all without HSE06."}, "notes": ["A layer's two faces differ, and the crystal's layers all point one way, so the free layer's energy includes that of the field across it, which the crystal lacks.", "The layer is polar, so its ionisation energies and affinities are for its lower face and then its upper one, by the heights in its structure.", "The layer's values leave out spin–orbit coupling.", "The shortest contact between the crystal's layers is S–Br.", "The layer was relaxed with about 14 Å of vacuum between its images, keeping its symmetry, and wasn't tested for distortions or unstable vibrations. Its cell is converged to about 0.3% by its stress, with any steps made between relaxations in fixed cells.", "The space group and the ground state are the bulk crystal's, as are the sizes of the errors in the later notes, though their warnings about the method hold for the layer too.", "The remaining notes are on the crystal's structure and ground state.", "The gap in r²SCAN+rVV10 is typically 20 to 30% too narrow, by our tests."], "caution": "Some of these results are doubtful; see the notes after them.", "structure": {"free_layer": {"layer_group_in_its_standard_setting": "p3m1", "cell": {"a": 3.834, "b": 3.834, "gamma": 120.0}, "columns": ["element", "x", "y", "height_Å"], "atoms": [["In", 0.0, 0.0, 0.323], ["S", 0.6667, 0.3333, 1.522], ["Br", 0.3333, 0.6667, -1.522]], "relaxed_in": "r²SCAN+rVV10"}, "bulk_crystal": {"cell": {"a": 3.834, "c": 6.15}, "sites": [["In", "1a", 0, 0, 0], ["S", "1b", "1/3", "2/3", 0.1959], ["Br", "1c", "2/3", "1/3", 0.7019]], "relaxed_in": "r²SCAN+rVV10", "starting_structure": "a calculated one from the Alexandria database"}}, "values": {"exfoliation_energy_meV_per_Å2": 14.2, "exfoliation_energy_meV_per_atom": 60, "layer_band_gap_eV": 2.97, "layer_gap_is_direct": false, "layer_least_direct_gap_eV": 3.26, "layer_valence_top_at": "Γ", "layer_conduction_bottom_at": "M", "layer_band_gap_hse06_eV": 3.56, "layer_ionisation_energy_eV": [7.07, 7.42], "layer_electron_affinity_eV": [4.1, 4.45], "layer_step_in_vacuum_level_eV": 0.35, "layer_magnetic_order": "none", "layer_thickness_between_outermost_nuclei_Å": 3.04, "layer_strain_when_freed_percent": 0.0, "layer_spacing_in_the_crystal_Å": 6.15, "shortest_contact_between_layers_Å": 3.82}, "ground_state": {"method": "r²SCAN+rVV10", "program": "dft", "energy_above_hull_meV_per_atom": 0, "magnetic_order": "none"}, "notes_on_the_results": {"notes": ["Where the edges lie is less sure than the gap, since other valleys may come close.", "In HSE06, by the DFT code, at the same positions and without spin–orbit coupling or a dipole correction, the layer's gap is 3.56 eV, indirect by 0.22 eV. The crystal's gap in HSE06 is 3.26 eV."]}, "run_times": {"this_property": ["r²SCAN+rVV10 single point, 6 runs (3 atoms): from 4 s to 8 s (both of those: 180 k-points) on 4 vCPUs (Intel Xeon), summing to 38 s.", "r²SCAN+rVV10 relaxation in a fixed cell, 2 runs (3 atoms, 36 k-points, cell with vacuum, 5 steps): 7 to 11 s each on 4 vCPUs (Intel Xeon).", "r²SCAN+rVV10 single point with band energies, 2 runs (3 atoms, 36 k-points, cell with vacuum): 7 s (bands at 16 k-points) and 8 s (bands at 38 k-points) on 4 vCPUs (Intel Xeon).", "HSE06 single point with band energies, 2 runs (3 atoms): 10 s (144 k-points, bands at 3 k-points) and 12 s (72 k-points, bands at 2 k-points, cell with vacuum) on 16 vCPUs.", "Together these used 11 vCPU-minutes."]}}